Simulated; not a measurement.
{"formula": "La2MnAu3Ge4", "space_group": "P-4m2", "property": "electric field gradients and quadrupole couplings", "method": {"name": "r²SCAN", "program": "dft", "known_error": "These runs use the DFT code's usual PAW data, as the ground state did."}, "notes": ["The gradients are for atoms at rest. Vzz is the tensor's principal value of largest size. A coupling is the size of eQVzz/h, for the isotope's tabulated quadrupole moment Q (Stone, IAEA, INDC(NDS)-0833, 2021). A site's number counts its element's sites in the structure's order.", "Spin–orbit coupling is left out, which can move the gradients at and beside Au. In our tests it moved some heavy elements' by next to nothing, and Bi's in Bi₂Se₃ by over half.", "The gradients are those of the magnetic state, whose order, uneven filling of the orbitals or slight distortion can give a site a gradient or an asymmetry that the structure's symmetry forbids. Where it makes a site's atoms differ, the largest is given. An NQR line leaves out the hyperfine field of that order, which would split it.", "The remaining notes are on the crystal's structure and ground state.", "r²SCAN can give a metal moments that are too large, or that the real one lacks, and can choose the wrong order."], "caution": "Some of these results are doubtful; see the notes after them.", "structure": {"cell": {"a": 4.41, "c": 10.719}, "sites": [["La", "2g", 0, 0.5, 0.2515], ["Mn", "1a", 0, 0, 0], ["Au", "1b", 0.5, 0.5, 0], ["Au", "2g", 0, 0.5, 0.6309], ["Ge", "1c", 0.5, 0.5, 0.5], ["Ge", "1d", 0, 0, 0.5], ["Ge", "2g", 0, 0.5, 0.8676]], "relaxed_in": "r²SCAN", "starting_structure": "a calculated one from the Alexandria database"}, "values": {"sites": {"La": {"Vzz_1e21_V_per_m2": 4.76, "asymmetry": 0.3, "isotope": "139La", "quadrupole_coupling_size_MHz": 23.7, "highest_NQR_line_MHz": 5.03}, "Mn": {"Vzz_1e21_V_per_m2": -1.91, "asymmetry": 0.0, "isotope": "55Mn", "quadrupole_coupling_size_MHz": 15.2, "highest_NQR_line_MHz": 4.57}, "Au1": {"Vzz_1e21_V_per_m2": -2.05, "asymmetry": 0.0, "Vzz_axis": "along c", "isotope": "197Au", "quadrupole_coupling_size_MHz": 27.1, "highest_NQR_line_MHz": 13.5}, "Au2": {"Vzz_1e21_V_per_m2": -4.05, "asymmetry": 0.53, "Vzz_axis": "along c (towards a neighbouring Ge)", "isotope": "197Au", "quadrupole_coupling_size_MHz": 53.5, "highest_NQR_line_MHz": 28.0}, "Ge1": {"Vzz_1e21_V_per_m2": -8.58, "asymmetry": 0.0, "isotope": "73Ge", "quadrupole_coupling_size_MHz": 40.6, "highest_NQR_line_MHz": 6.77}, "Ge2": {"Vzz_1e21_V_per_m2": -9.31, "asymmetry": 0.0, "isotope": "73Ge", "quadrupole_coupling_size_MHz": 44.1, "highest_NQR_line_MHz": 7.36}, "Ge3": {"Vzz_1e21_V_per_m2": -6.68, "asymmetry": 0.02, "isotope": "73Ge", "quadrupole_coupling_size_MHz": 31.6, "highest_NQR_line_MHz": 5.27}}}, "ground_state": {"method": "r²SCAN", "program": "dft", "energy_above_hull_meV_per_atom": 10, "magnetic_order": "ferromagnetic", "kind_of_order_is_decided_in_this_method": false}, "notes_on_the_results": {"notes": ["At Au1, a coarser mesh of k-points changes the gradient by 7%.", "By Löwdin's projections in the DFT code, Au1's d orbitals hold 9.58 electrons, and dxy + dx²−y² − (dxz + dyz)/2 − dz² is +0.01, with z along the axis of Vzz; Au2's d orbitals hold 9.52 electrons, and dxy + dx²−y² − (dxz + dyz)/2 − dz² is 0.00, with z along the axis of Vzz. These counts move charge from anions to cations, so they compare only between sites with like neighbours, and to about 0.03 electron. A positive imbalance makes Vzz more positive, but uneven p orbitals, which aren't counted, often outweigh it.", "The gradient at Au1 and Au2 is less sure than the known error says. Those of linear gold(I) were 11 to 38% too small, and those of square-planar gold(III) up to 1.9 mm/s off, most of all where the measured one is near zero.", "At La, Mn, Ge1, Ge2 and Ge3, a coarser mesh of k-points may change the gradient by up to a quarter, or by 0.04 × 10²¹ V/m² where it is small.", "The remaining notes are on the crystal's structure and ground state.", "The magnetic order is undecided, since the lowest states are too close to rank with confidence."]}, "run_times": {"this_property": ["r²SCAN single point with electric field gradients (10 atoms, 1,960 k-points, spin-polarised): 1.9 min on 16 vCPUs (Intel Xeon).", "r²SCAN single point with electric field gradients on a coarser k-mesh as a check (10 atoms, 968 k-points, spin-polarised): 5.7 min on 4 vCPUs (Intel Xeon).", "r²SCAN single point (10 atoms, 512 k-points, spin-polarised): 61 s on 16 vCPUs (AMD EPYC).", "Together these used 69 vCPU-minutes."]}}